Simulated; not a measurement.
{"formula": "C32H22CuF2N6S4", "space_group": "C2/m", "property": "magnetic ground state among collinear orders", "method": {"name": "r²SCAN+rVV10", "program": "dft", "known_error": "On insulators without a U in our tests, it told rightly whether a magnet has a net moment or is an antiferromagnet in 124 of 135, missed measured ordered moments by 0.4 μB on average, and gave an order to 9 of 22 that really have none. Its competing phases and elements may have used any of our builds. Put on one zero, their energies agreed within 0.13 meV per atom in nine of ten, but about one magnetic run in fifty ended in another state."}, "notes": ["The moments are spins alone, and a site's is that within a sphere whose radius is about 0.4 of its atom's shortest bond.", "Without a U, the gap in r²SCAN+rVV10 of a compound with moments on an open d shell can be several times too narrow."], "caution": "Some of these results are doubtful; see the notes after them.", "values": {"magnetic_order": "ferromagnetic", "kind_of_order_is_decided_in_this_method": false, "net_moment_μB_per_formula_unit": 1.0, "magnetisation_T": 0.015, "site_moments_μB": {"Cu": 0.41, "S": 0.05}, "list_of_orders": [{"order": "spins opposed in half of the Cu–Cu pairs at 9.08 Å and all at 10.11 Å", "energy_meV_per_magnetic_atom": -0.1}, {"order": "spins opposed in half of the Cu–Cu pairs at 9.08 Å and none at 10.11 Å", "energy_meV_per_magnetic_atom": -0.1}, {"order": "spins opposed in none of the Cu–Cu pairs at 9.08 Å and all at 10.11 Å", "energy_meV_per_magnetic_atom": 0.0}, {"order": "spins opposed in all of the Cu–Cu pairs at 9.08 Å and all at 10.11 Å", "energy_meV_per_magnetic_atom": 0.0}, {"order": "parallel spins", "energy_meV_per_magnetic_atom": 0}]}, "structure": {"cell": {"a": 13.504, "b": 12.149, "c": 10.107, "beta": 106.94}, "sites": [["Cu", "2a", 0, 0, 0], ["C", "4i", 0.2161, 0, 0.3463], ["C", "4i", 0.2491, 0, 0.2166], ["C", "4i", 0.309, 0, 0.9784], ["C", "4i", 0.4808, 0, 0.6939], ["C", "8j", 0.0679, 0.0569, 0.7395], ["C", "8j", 0.0631, 0.4012, 0.3637], ["C", "8j", 0.1075, 0.1141, 0.6449], ["C", "8j", 0.1504, 0.4034, 0.4758], ["C", "8j", 0.2043, 0.4, 0.9635], ["C", "8j", 0.2348, 0.4008, 0.8436], ["N", "4i", 0.3077, 0, 0.4711], ["N", "8j", 0.1408, 0.1615, 0.5676], ["H", "4i", 0.4521, 0, 0.2162], ["H", "8j", 0.0314, 0.3223, 0.3218], ["H", "8j", 0.1707, 0.0727, 0.353], ["H", "8j", 0.188, 0.3296, 0.5251], ["H", "8j", 0.1907, 0.3238, 1.0112], ["H", "8j", 0.247, 0.3234, 0.7971], ["S", "8j", 0.024, 0.1336, 0.8548], ["F", "4i", 0.3363, 0, 0.8603]], "relaxed_in": "r²SCAN+rVV10", "starting_structure": "a measured one from the Crystallography Open Database"}, "ground_state": {"method": "r²SCAN+rVV10", "program": "dft", "energy_above_hull_meV_per_atom": 310}, "notes_on_the_results": {"notes": ["By their coarse meshes of k-points, the list's energies can be several meV off.", "The magnetic order is undecided, since the lowest states are too close to rank with confidence. One of them has opposed spins and no net moment, and the values are for another. The spins lie 9.1 Å or more apart and hardly couple, so they would be paramagnetic at all but the lowest temperatures.", "No state is clearly lower than this one, of those found from seven collinear starts. The list's distances and energies, per Cu, are from rougher runs with fewer k-points, on the structure relaxed from parallel spins. With the full k-points, and relaxed only where that promised a gain, the best other state lies 0.1 meV per Cu lower. That is so slight that parallel spins are shown by convention. The list leaves out further states, from 0.0 up."]}}